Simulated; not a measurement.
{"formula": "Ba5Sb2O2", "space_group": "P4/mmm", "property": "Seebeck coefficient against doping and temperature", "of": {"carriers": "electrons"}, "method": {"name": "Boltzmann equation at a constant relaxation time, on HSE06's bands with spin–orbit coupling, as our own script fitted them to its levels and r²SCAN's", "program": "The DFT code and BoltzTraP2 26.3.1", "known_error": "In our tests on 16 doped crystals with gaps under 1 eV in r²SCAN, it missed 66 measured coefficients by 20 μV/K in the median, and nine in ten by under 70. Our checks add no k-points between the lines that a note describes, so a value can occasionally be off by several times what they show, above all where many bands cross near an edge, as in a supercell."}, "notes": ["Each mass is that of one parabolic band with as many electrons and the same conductivity or Seebeck coefficient. Those are of the electrons alone, and count the undoped crystal's own among them.", "The values without an axis are for grains of all orientations side by side.", "While one sign of carrier conducts, the coefficient depends on how the relaxation time changes with energy, and not on its length. The second set of values has scattering in proportion to the density of states, which in doped crystals missed measurements by more, nearly always falling short, and sometimes had the wrong sign.", "The highest power factor is sought among the dopings of 10¹⁷ to 10²¹ per cm³ that give the coefficient the carriers' own sign, and leave the Fermi level within 0.5 eV of the gap.", "Doping only moves the Fermi level in the static crystal's bands, which is crude at 10²¹ per cm³. Phonon drag and polarons are left out, and whether the crystal can be so doped or so heated isn't calculated.", "The remaining notes are on the crystal's structure and ground state.", "Without spin–orbit coupling, a narrow gap in r²SCAN+rVV10 of a compound of Sb, Te, Hg or Tl can be too wide as well as too narrow.", "With spin–orbit coupling a gap in r²SCAN+rVV10 is usually too narrow, so it needn't be nearer the real one than the gap without."], "caution": "Some of these results are doubtful; see the notes after them.", "values": {"net_doping_per_cm3": [1e+18, 1e+19, 1e+20, 1e+21], "seebeck_coefficient_microvolt_per_K": {"300 K": [-337, -158, -49, null], "600 K": [-436, -245, -95, null], "900 K": [-387, -302, -135, null]}, "seebeck_coefficient_with_scattering_by_density_of_states_microvolt_per_K": {"300 K": [-280, -107, -19, null], "600 K": [-372, -183, -45, null], "900 K": [-343, -234, -73, null]}, "seebeck_coefficient_by_axis_microvolt_per_K": {"a": {"300 K": [-335, -157, -52, null], "600 K": [-437, -248, -102, null], "900 K": [-315, -308, -147, null]}, "c": {"300 K": [-338, -158, -47, null], "600 K": [-435, -244, -90, null], "900 K": [-443, -297, -126, null]}}, "conductivity_over_relaxation_time_1e18_per_ohm_m_s": {"300 K": [0.1, 0.94, 7.3, null], "600 K": [0.087, 0.84, 6.9, null], "900 K": [0.094, 0.75, 6.5, null]}, "conductivity_over_relaxation_time_by_axis_1e18_per_ohm_m_s": {"a": {"300 K": [0.06, 0.57, 4.5, null], "600 K": [0.053, 0.51, 4.3, null], "900 K": [0.063, 0.47, 4.2, null]}, "c": {"300 K": [0.18, 1.7, 13, null], "600 K": [0.16, 1.5, 12, null], "900 K": [0.16, 1.3, 11, null]}}, "undoped_seebeck_coefficient_microvolt_per_K": {"300 K": 13, "600 K": -20, "900 K": -32}, "undoped_seebeck_coefficient_with_scattering_by_density_of_states_microvolt_per_K": {"300 K": 103, "600 K": -33, "900 K": -84}, "undoped_seebeck_coefficient_by_axis_microvolt_per_K": {"a": {"300 K": 478, "600 K": 240, "900 K": 154}, "c": {"300 K": -766, "600 K": -410, "900 K": -294}}, "undoped_conductivity_over_relaxation_time_1e18_per_ohm_m_s": {"300 K": 1.5e-06, "600 K": 0.0031, "900 K": 0.053}, "undoped_conductivity_over_relaxation_time_by_axis_1e18_per_ohm_m_s": {"a": {"300 K": 1.4e-06, "600 K": 0.0028, "900 K": 0.046}, "c": {"300 K": 1.7e-06, "600 K": 0.0037, "900 K": 0.066}}, "undoped_carriers_of_each_sign_per_cm3": {"300 K": 7500000000000.0, "600 K": 1.8e+16, "900 K": 3.7e+17}, "fermi_level_above_the_conduction_band_bottom_eV": {"300 K": [-0.03, 0.04, 0.21, null], "600 K": [-0.13, 0.0, 0.2, null], "900 K": [-0.25, -0.07, 0.17, null]}, "conductivity_mass_in_electron_masses": {"300 K": [0.28, 0.3, 0.39, null], "600 K": [0.33, 0.33, 0.41, null], "900 K": [0.37, 0.37, 0.43, null]}, "seebeck_mass_in_electron_masses": {"300 K": [0.29, 0.3, 0.36, null], "600 K": [0.32, 0.33, 0.36, null], "900 K": [0.34, 0.35, 0.38, null]}, "highest_power_factor_over_relaxation_time_1e10_W_per_m_K2_s": {"300 K": 2.4, "600 K": 6.6, "900 K": 12}, "doping_at_that_power_factor_per_cm3": {"300 K": 2e+19, "600 K": 5e+19, "900 K": 1e+20}, "seebeck_coefficient_at_that_power_factor_microvolt_per_K": {"300 K": -129, "600 K": -134, "900 K": -137}, "gap_of_these_bands_eV": 0.68}, "structure": {"cell": {"a": 5.334, "c": 10.475}, "sites": [["Ba", "1a", 0, 0, 0], ["Ba", "4i", 0, 0.5, 0.2817], ["Sb", "1c", 0.5, 0.5, 0], ["Sb", "1d", 0.5, 0.5, 0.5], ["O", "2g", 0, 0, 0.2432]], "relaxed_in": "r²SCAN+rVV10", "starting_structure": "a calculated one from the Alexandria database"}, "ground_state": {"method": "r²SCAN+rVV10", "program": "dft", "energy_above_hull_meV_per_atom": 42, "magnetic_order": "none"}, "notes_on_the_results": {"notes": ["The bands are r²SCAN's, corrected by a fit to HSE06's own levels at 37 k-points. Near the edges the fit misses a point that is left out of it by about 2 meV, on average.", "The bands have a gap of 0.68 eV, against a gap of 0.45 eV in r²SCAN with spin–orbit coupling. HSE06 was made self-consistent on a thin k-mesh, which can widen a narrow gap by about 0.05 eV.", "Within 0.3 eV of their bottom, the conduction bands have minima at Γ (one valley).", "The sums count the calculated bands' states within 1.2 eV of the band edges, with BoltzTraP2's limit on the Fermi function's argument (fd._FD_XMAX) set to 60. For the second set, our script finds the mean squared velocity at each energy in bins of 0.005 meV, on up to eight randomly shifted k-meshes.", "BoltzTraP2 interpolated the bands from 297 k-points that symmetry leaves distinct, and misses further points near the edges by about 1 meV. The crystal's lattice planes lie up to 10.5 Å apart, so each k-point near a band edge was put on a line of 16 across the zone, at right angles to those planes. As a check, the sums were repeated with lines of half as many, and with a Fourier series that is smoother from one line to the next, each time with other random shifts. That changes the given tables of Seebeck coefficients and conductivities by 1% or less, with a coefficient's size taken as at least 86 μV/K and at most 500.", "The undoped crystal's own electrons and holes change the coefficient by 10 μV/K or more up to 10¹⁸ per cm³ at 900 K, and the second set's often at heavier doping and lower temperature too. Those values hang on the gap, and on giving electrons and holes the same relaxation time.", "The undoped values hang on the gap, and the coefficient above all on the assumption that electrons and holes have the same relaxation time. At 300 and 600 K they hold only for a perfect crystal, since a real one's defects can outnumber so few carriers.", "A null Seebeck coefficient at one doping is where the Fermi level would lie over 0.5 eV beyond the gap, which wasn't calculated."]}, "run_times": {"this_property": ["r²SCAN single point, 2 runs (9 atoms): 7 s (36 k-points) and 13 s (128 k-points) on 4 vCPUs (AMD EPYC).", "r²SCAN single point with band energies, 2 runs (9 atoms, 72 k-points): 10 s (bands at 3 k-points) and 21 s (bands at 63 k-points) on 4 vCPUs (AMD EPYC).", "r²SCAN+SOC single point with band energies, 4 runs (9 atoms, 64 k-points): from 15 s (bands at 31 k-points) to 23 s (bands at 24 k-points) on 16 vCPUs (Intel Xeon), summing to 70 s.", "r²SCAN+SOC single point with band energies (9 atoms, 64 k-points, bands at 3 k-points): 19 s on 4 vCPUs (Intel Xeon).", "Gaussian-process model of a hybrid's correction to the bands, 3 runs: 1 s each on 4 vCPUs (Intel Xeon), summing to 3 s.", "HSE06+SOC single point with band energies, 2 runs (9 atoms, 18 k-points, light settings): 74 s (bands at 13 k-points) and 2.2 min (bands at 18 k-points) on 16 vCPUs (Intel Xeon).", "r²SCAN+SOC single point with band energies, 2 runs (9 atoms, 64 k-points, bands at 122 k-points): 74 s to 2.9 min each on 16 vCPUs (Intel Xeon).", "BoltzTraP2, band interpolation and Boltzmann transport, 3 runs (9 atoms, 8 bands): from 12 s (168 irreducible k-points) to 14 s (297 irreducible k-points) on 4 vCPUs (AMD EPYC), summing to 38 s.", "BoltzTraP2, band interpolation and search for valleys (9 atoms, 8 bands, 59 irreducible k-points): 4 s on 4 vCPUs (AMD EPYC).", "Together these used 2.4 vCPU-hours."]}}